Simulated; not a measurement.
{"formula": "Na2Tl2P2S6", "space_group": "C2/m", "property": "effective masses", "method": {"name": "r²SCAN+rVV10 without spin–orbit coupling or phonons, as the bare bands' conductivity masses, averaged over each edge's carriers at 300 K", "program": "The DFT code and BoltzTraP2 26.3.1", "known_error": "Without spin–orbit coupling, masses in compounds of Tl, Pb, Bi, Po or At can be far off, and in our tests on two lead chalcogenides were about four times the measured ones or more."}, "notes": ["A carrier's mass is the harmonic mean over directions.", "The distance to the next band is the least at one k-point, among the states within 0.1 eV of the edge.", "Spin–orbit coupling on its heavy atoms can change the masses markedly.", "Coordinates of k are in the reciprocal axes of the conventional cell.", "The remaining notes are on the crystal's structure and ground state.", "The gap in r²SCAN+rVV10 is typically 20 to 30% too narrow, by our tests.", "With spin–orbit coupling a gap in r²SCAN+rVV10 is usually too narrow, so it needn't be nearer the real one than the gap without."], "structure": {"cell": {"a": 6.603, "b": 11.541, "c": 8.277, "beta": 106.66}, "sites": [["Na", "4g", 0, 0.1665, 0], ["Tl", "4h", 0, 0.317, 0.5], ["P", "4i", 0.4433, 0, 0.8576], ["S", "4i", 0.2899, 0, 0.2205], ["S", "8j", 0.2289, 0.3536, 0.2091]], "relaxed_in": "r²SCAN+rVV10", "starting_structure": "a calculated one, made by putting other elements into a structure from the Materials Project or the Crystallography Open Database and relaxing it with the learned potential PET-OMat"}, "values": {"electron_mass_mₑ": 0.51, "electron_masses_by_direction_mₑ": {"at 7° from the normal to the ab plane": 0.35, "along b": 0.43, "at 7° from a": 1.5}, "electron_density_of_states_mass_mₑ": 0.58, "effective_density_of_conduction_states_at_300_K_per_cm3": 1.1e+19, "conduction_bottom_at": "zone-boundary point k = (0, 1, 0)", "distance_to_the_next_conduction_band_eV": 0.95, "hole_mass_mₑ": 0.92, "hole_masses_by_direction_mₑ": {"at 13° from the normal to the ab plane": 0.41, "along b": 1.9, "at 13° from a": 3.5}, "hole_density_of_states_mass_mₑ": 2.1, "effective_density_of_valence_states_at_300_K_per_cm3": 7.5e+19, "valence_top_at": "near k = (0.33, 0, −0.2)", "distance_to_the_next_valence_band_eV": 0.15}, "ground_state": {"method": "r²SCAN+rVV10", "program": "dft", "energy_above_hull_meV_per_atom": 15, "magnetic_order": "none"}, "run_times": {"this_property": ["r²SCAN+rVV10 single point with band energies, 6 runs (12 atoms, 40 k-points): from 5 s (bands at 55 k-points) to 20 s (bands at 258 k-points) on 16 vCPUs, summing to 68 s.", "r²SCAN+rVV10 single point with band energies (12 atoms, 40 k-points, bands at 1 k-point): 12 s on 4 vCPUs (Intel Xeon).", "BoltzTraP2, band interpolation and Boltzmann transport (12 atoms, 4 bands, 653 irreducible k-points): 25 s on 4 vCPUs (Intel Xeon).", "Together these used 21 vCPU-minutes."]}}